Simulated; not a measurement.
{"formula": "CoRh4Al5", "space_group": "P4/mmm", "property": "optical response and colour of a metal", "method": {"name": "r²SCAN", "program": "dft", "known_error": "In our tests on 21 metals, its reflectance near 633 nm missed the measured one by 4 percentage points in the median, but by 19 to 28 in copper, TiN and AuAl₂, and in an earlier test by 38 in VN."}, "notes": ["The spectrum is that of independent particles, without local fields or spin–orbit coupling. The free electrons' damping isn't calculated, but taken as 0.1 eV. The transitions between bands are smeared by 0.1 eV, and their lifetimes, which would smooth peaks and dips, are left out.", "A reflectance is a flat surface's at normal incidence, and the colour is that of its mirror reflection in daylight. They and ε are means over polarisations. The film is free-standing and has that mean ε, and the sunlight is AM1.5G. The sphere is far smaller than the wavelength, and a value for a range is a mean over photon energy.", "These are the figures of the magnetic order that is given, and can change much with that order. The plasma energy and colour can be far off if the moments are false.", "The lowest plasmon is taken as the first energy at which ε₁ rises through zero with an ε₂ under 2, or under 5 if that zero is sharp. The strongest peak of energy loss can lie far higher. Over 8 eV ε₁ often grazes zero, so the plasmon can be many eV wide, and another zero could have counted. Its energy hasn't been tested against measurement.", "The remaining notes are on the crystal's structure and ground state.", "r²SCAN puts the magnetic metals Cr, Fe and Co too low in energy beside many of their compounds, so one that has been made can seem unstable, most of all where that element is among its competing phases.", "r²SCAN can give a metal moments that are too large, or that the real one lacks, and can choose the wrong order."], "caution": "The crystal's structure or ground state is in some doubt; see the notes after the results.", "values": {"unscreened_plasma_energy_of_free_electrons_eV": 4.29, "least_unscreened_plasma_energy_over_polarisations_eV": 3.71, "polarisation_of_plasmon_and_onset": "across c", "lowest_plasmon_eV": 20.05, "interband_onset_eV": null, "reflectance_percent": {"450 nm": 42, "550 nm": 46, "633 nm": 49, "650 nm": 50}, "permittivity_at_633_nm": {"ε1": 0.02, "ε2": 15}, "interband_ε2": {"0.5 eV": 30, "0.75 eV": 27, "1 eV": 25, "1.25 eV": 23, "1.5 eV": 19, "2 eV": 15, "3 eV": 12, "5 eV": 5.6}, "colour_CIELAB": {"L*": 73, "a*": 2, "b*": 4, "C*": 5}, "sunlight_absorbed_by_an_opaque_piece_percent": 47, "daylight_through_a_10_nm_film_percent": 32, "width_of_hyperbolic_range_eV": 0.0, "absorption_of_a_small_sphere_in_water_um2_per_um3": {"400 to 700 nm": 18, "700 to 1350 nm": 6.7}, "mean_interband_ε2_from_800_to_2500_nm": 25}, "structure": {"cell": {"a": 2.959, "c": 14.687}, "sites": [["Co", "1a", 0, 0, 0], ["Rh", "2g", 0, 0, 0.1951], ["Rh", "2g", 0, 0, 0.3984], ["Al", "1d", 0.5, 0.5, 0.5], ["Al", "2h", 0.5, 0.5, 0.0915], ["Al", "2h", 0.5, 0.5, 0.2956]], "relaxed_in": "r²SCAN", "starting_structure": "a calculated one from the Alexandria database"}, "ground_state": {"method": "r²SCAN", "program": "dft", "energy_above_hull_meV_per_atom": 2, "magnetic_order": "ferromagnetic", "kind_of_order_is_decided_in_this_method": false}, "notes_on_the_results": {"notes": ["The free electrons' plasma energy is 4.29 eV (4.6 across c and 3.7 along c). The plasmon is given for light polarised across c, where the crystal conducts best. That polarisation's ε₁ first rises through zero at 2.13 eV, but with an ε₂ of 13 that is too damped to count as a plasmon. The lowest zero that is sharp, or has little loss, is the plasmon at 20.05 eV.", "Up to 8 eV, the mean ε₂ of the transitions between bands has a local peak of 9.3 at 6.6 eV. For light polarised across c, the ε₂ of the transitions between bands is already over 1 at 0.3 eV, the lowest energy that is looked at, so no onset is given. A clear window, in which it stays under 1 just above the plasmon, is looked for only where the plasmon lies under 5 eV.", "At 633 nm, by axis, ε is −0.63 + 15i across c and 1.3 + 17i along c.", "Between 0.5 and 5 eV, a small sphere of it in water absorbs with its most prominent peak at 4.68 eV, where its cross-section for each volume is 53 μm² per μm³ and ε is 0.93 + 6.2i for the polarisation that absorbs most. The sphere's plasmon needs ε₁ near −3.5 and a small ε₂.", "From 1.04 eV to 2.13 eV, ε₁ is negative for one polarisation and positive for another, and that is the widest of several such stretches. But to count as hyperbolic it has to be larger in size than ε₂ in both, and no such range is 0.05 eV wide. Within that stretch it comes nearest at 1.28 eV, where ε is −3.7 + 23i across c and 1.9 + 23i along c.", "The remaining notes are on the crystal's structure and ground state.", "The magnetic order is undecided, since the lowest states are too close to rank with confidence."]}, "run_times": {"this_property": ["r²SCAN single point with independent-particle optics (10 atoms, 968 k-points, 118 bands, k·p interpolation between the k-points, spin-polarised): 1.8 min on 16 vCPUs (AMD EPYC)."]}}